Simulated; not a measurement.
{"formula": "MgZrSn", "space_group": "P4/nmm", "property": "electric field gradients and quadrupole couplings", "method": {"name": "r²SCAN", "program": "dft", "known_error": "In our tests on 74 crystals, 83 quadrupole couplings of various elements lay typically 10% from the measured ones, and within 25% four times in five, though small ones can be far off."}, "notes": ["The gradients are for atoms at rest. Vzz is the tensor's principal value of largest size. A coupling is the size of eQVzz/h, for the isotope's tabulated quadrupole moment Q (Stone, IAEA, INDC(NDS)-0833, 2021).", "Spin–orbit coupling is left out, which can move the gradients at and beside Sn. In our tests it moved some heavy elements' by next to nothing, and Bi's in Bi₂Se₃ by over half."], "caution": "Some of these results are doubtful; see the notes after them.", "structure": {"origin_choice": 2, "cell": {"a": 4.13, "c": 7.808}, "sites": [["Mg", "2a", 0.75, 0.25, 0], ["Zr", "2c", 0.25, 0.25, 0.3541], ["Sn", "2c", 0.25, 0.25, 0.7269]], "relaxed_in": "r²SCAN", "starting_structure": "a calculated one from the Alexandria database"}, "values": {"sites": {"Mg": {"Vzz_1e21_V_per_m2": -0.51, "asymmetry": 0.0, "Vzz_axis": "along c", "isotope": "25Mg", "quadrupole_coupling_size_MHz": 2.48, "highest_NQR_line_MHz": 0.743}, "Zr": {"Vzz_1e21_V_per_m2": -1.01, "asymmetry": 0.0, "isotope": "91Zr", "quadrupole_coupling_size_MHz": 4.28, "highest_NQR_line_MHz": 1.28}, "Sn": {"Vzz_1e21_V_per_m2": 8.95, "asymmetry": 0.0}}}, "ground_state": {"method": "r²SCAN", "program": "dft", "energy_above_hull_meV_per_atom": 77, "magnetic_order": "none"}, "notes_on_the_results": {"notes": ["At Zr and Sn, a coarser mesh of k-points may change the gradient by up to a quarter, or by 0.04 × 10²¹ V/m² where it is small."]}, "run_times": {"this_property": ["r²SCAN single point with electric field gradients (6 atoms, 3,072 k-points): 13 s on 16 vCPUs (Intel Xeon).", "r²SCAN single point with electric field gradients (6 atoms, 1,352 k-points): 30 s on 4 vCPUs (Intel Xeon).", "Together these used 5.5 vCPU-minutes."]}}